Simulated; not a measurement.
{"formula": "NpHBr6", "space_group": "C2/m", "property": "relaxed structure and formation energy", "method": {"name": "r²SCAN+rVV10", "program": "dft", "known_error": "On molecular and organic crystals with hydrogen in our tests, none with a Hubbard U, it put 14 formation energies 0.1 eV per atom below their measured enthalpies, and made volumes 5% too small, on average."}, "notes": ["A learned potential took the relaxation's first steps, and DFT finished it. No distortion of lower symmetry was looked for, except any that an order of spins or orbitals brings, so the crystal may be unstable against one.", "The values with spin–orbit coupling rest on a further run, with no atom moved and the spins started along c. All the others leave it out. With Pa to Cm we haven't tested the coupling's effect on the formation energy against measurement, and it can differ much between functionals and between programs.", "The hull is built from a list of measured and predicted phases of these elements, in the same method. Most of those were relaxed by a learned potential and then loosely by DFT, which in a few left the potential's cell as it was.", "In our tests the cohesive energies of Th to Cm missed by up to 1 eV per atom.", "A label such as Br1 counts that element's sites, in the structure's order.", "The formation energy is relative to α-Np, H₂ molecules and solid Br₂.", "Our list of phases has no other structure of this formula, so none was compared.", "A partly filled 5f shell has several states in r²SCAN, and a calculation can end in one that is up to 0.1 eV per atom above the lowest, with another gap and another ranking of the magnetic orders.", "The moments on neptunium are the spins alone, without the orbital moment, which opposes the spin and is usually as large or larger. The real moments on neptunium, and their order, may be quite different, or they may vanish.", "Neptunium has no stable isotope, so this crystal is radioactive.", "Its gap is called direct or indirect in the zone of the magnetic cell, which is twice as large as the crystal's primitive cell and folds its bands. r²SCAN puts the filled 5f levels of neptunium too high and the empty ones too low, so the real gap may be much wider than r²SCAN's, as it was by 1.5 to 2 eV in our tests of three dioxides.", "r²SCAN+rVV10 can choose the wrong magnetic order, or give one to a crystal that really has none."], "structure": {"cell": {"a": 6.884, "b": 11.505, "c": 6.888, "beta": 115.1}, "sites": [["Np", "2a", 0, 0, 0], ["H", "2c", 0, 0, 0.5], ["Br", "4i", 0.2238, 0, 0.7375], ["Br", "8j", 0.2551, 0.1615, 0.2468]], "relaxed_in": "r²SCAN+rVV10", "before_relaxation": {"source": "a calculated one from the Alexandria database", "space_group": "C2/m", "cell": {"a": 7.483, "b": 12.65, "c": 7.205, "beta": 115.02}, "sites": [["Np", "2a", 0, 0, 0], ["H", "2c", 0, 0, 0.5], ["Br", "4i", 0.1955, 0, 0.7369], ["Br", "8j", 0.2439, 0.1473, 0.2282]]}}, "values": {"formation_energy_eV_per_atom": -1.027, "energy_above_hull_meV_per_atom": 39, "cohesive_energy_eV_per_atom": 3.04, "band_gap_eV": 1.08, "gap_is_direct": true, "least_direct_gap_eV": 1.08, "density_g_per_cm3": 4.82, "volume_Å3_per_atom": 30.88, "magnetic_order": "antiferromagnetic", "kind_of_order_is_decided_in_this_method": true, "net_moment_μB_per_formula_unit": 0.0, "formation_energy_with_spin_orbit_eV_per_atom": -1.04, "band_gap_with_spin_orbit_eV": 1.06, "dimensions_of_bonding": 1, "is_polar": false, "nearest_neighbours_Å": {"H–Br": 1.71, "Np–Br": 2.63}, "neighbours": {"Np": "6 Br (4 at 2.63 and 2 at 2.83 Å) [NpBr₆ octahedron]", "H": "2 Br at 1.71 Å (180° apart)", "Br1": "1 H at 1.71 Å and 1 Np at 2.83 Å", "Br2": "1 Np at 2.63 Å"}, "lowest_mixture_of_other_formulas": [{"formula": "NpBr4", "space_group": "I4_1/a", "share_of_atoms": 0.625, "formation_energy_eV_per_atom": -1.599, "structure_is_by_analogy": true}, {"formula": "HBr", "space_group": "Cmc2_1", "share_of_atoms": 0.25, "formation_energy_eV_per_atom": -0.264, "structure_is_from": "the Materials Project"}, {"formula": "Br2", "share_of_atoms": 0.125}], "energy_above_that_mixture_meV_per_atom": 39}, "notes_on_the_results": {"notes": ["The strongest bonds, judged by their lengths, form chains, and the shortest contact between those is Br–Br at 3.68 Å."]}, "run_times": {"relaxation_and_ground_state": ["The learned potential PET-OMat, first guess at the structure, which DFT may not use (8 atoms): 15 s on 4 vCPUs (AMD EPYC).", "r²SCAN+rVV10 single point, 4 runs (8 atoms): from 25 s (84 k-points, light settings) to 5.1 min (36 k-points, spin-polarised) on 4 vCPUs (Intel Xeon), summing to 7.3 min.", "r²SCAN+rVV10 single point, 20 runs (spin-polarised): from 9 s (8 atoms, 100 k-points, light settings) to 2.3 min (32 atoms, 48 k-points, light settings) on 16 vCPUs, summing to 10 min.", "r²SCAN+rVV10 relaxation, 5 runs (spin-polarised): from 20 s (8 atoms, 84 k-points, 2 steps) to 4.8 min (16 atoms, 96 k-points, 5 steps) on 16 vCPUs, summing to 8.7 min.", "r²SCAN+rVV10 single point with band energies, 3 runs (16 atoms, spin-polarised): from 40 s (18 k-points, bands at 14 k-points) to 86 s (96 k-points, bands at 45 k-points) on 16 vCPUs, summing to 2.9 min.", "r²SCAN+rVV10+SOC single point with band energies (16 atoms, 18 k-points, bands at 14 k-points): 16 min on 16 vCPUs (Intel Xeon).", "Together these used 11 vCPU-hours."]}}